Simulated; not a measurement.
{"subject": "Segregation of Ta in place of Si to the (211) twin boundary of WSi2 (C11b)", "series": ["Guests in place of Si at the (211) twin boundary of WSi2 (C11b), in which the guest changes", "Ta in place of Si at the grain boundaries of WSi2 (C11b), in which the boundary changes"], "method": "Plane-wave PAW r²SCAN, at a cutoff of 330 eV, with no spin–orbit coupling, zero-point energy or entropy. The periodic cell has 162 sites and one guest for every 0.85 nm² of the boundary, 8.4 Å from its images. Its size is fixed, and its second boundary, whose atoms are held, is 12.9 Å away. The learned potential PET-MAD proposed forms at the boundary from 47 starts. r²SCAN relaxed 3 of those forms, mostly the likeliest to be lowest. The perfect crystal, in a cell of 81 sites, was searched likewise. Throughout, the perfect crystal included, the guest replaces one Si atom. It may prefer another sort of site, which isn't compared here. A guest beside a vacancy wasn't tried, and a large one may lie lower there. Relaxations ran to 0.015 eV/Å, looser than the program's default, on 4 k-points with a Gaussian smearing of 0.25 eV. Each energy is a single point on 27 k-points, at a smearing of 0.15 eV, with a search for lower electronic states, extrapolated to no smearing. In those the program solves a few k-points and interpolates to the rest, which isn't its default, and the search's trials take a coarser mesh. The other cells' meshes are about as dense. The other methods are such single points on r²SCAN's lowest structures, scaled to their own volume of WSi2: PBEsol (330 eV, lengths × 0.9988) and RPBE (330 eV, lengths × 1.011). Neighbours are an element's atoms up to 1.25 times as far as its nearest. A segregation energy is a form's energy less that of the guest's lowest form in the perfect crystal, so a negative one means that the boundary binds it. The perfect crystal's lowest form was also relaxed in r²SCAN in a cell of 432 sites. That changes its lowest energy by -0.09 eV in r²SCAN, -0.07 eV in PBEsol and -0.06 eV in RPBE, and the segregation energies count from there. Whether the guest would dissolve or precipitate isn't tested.", "known_errors": "In our tests on 6 cases in conducting compounds, twice the area moved the lowest segregation energy by 0.03 eV on average (3% of the mean size, and at most 0.05 eV), and the change in the work of separation by 0.02 eV on average (2% of the mean size, and at most 0.03 eV). Harder searches on other potentials found a form over 0.05 eV lower, in the bulk or at the boundary, in 1 of 20 random cases, and on the faces in 1 of 20. The wider cells were of NiAl, RuAl and TiN, the searches were in those, ZrN and TaN, and neither had a silicide or an antisite. In MoSi2 and WSi2 a defect's energy can converge slowly with the cell's size. So a weak binding's sign may differ at a lower coverage. ", "lab_check": "Too few measurements could be compared to pass or fail our segregation energies in conducting compounds. Against the only one, a loosely measured free energy in NiAl, r²SCAN bound the guest too strongly, by 438% of the measured size.", "clean_boundary": {"method": "r²SCAN", "crystal": "C11b", "disorientation_deg": 42.16, "energy_J_m2": 1.596, "excess_volume_A": 0.22, "work_of_separation_J_m2": 3.33, "roomiest_hole_radius_A": 2.23, "roomiest_hole_radius_in_the_bulk_A": 1.74, "repeat_in_coincidence_cells": 1, "found_by": "A search of 1,173 trials on interatomic potentials, ranked by the learned PET-MAD, varied the grains' slide, the boundary's number of atoms and its repeat, at the crystal's composition. r²SCAN relaxed the lowest candidates, and this is the lowest of those that ended soundly, or the simplest that ties with it."}, "in_the_perfect_crystal": [{"form": "in place of Si", "r²SCAN": {"site_without_the_guest": {"neighbours": "9 Si at a mean 2.88 Å and 5 W at a mean 2.61 Å", "Voronoi_volume_A3": 13.4}, "guest_to_neighbours_A": {"Si": [2.63, 2.68, 2.68, 2.68, 2.68, 3.19, 3.19, 3.19, 3.19], "W": [2.64, 2.67, 2.67, 2.67, 2.67]}, "guest_Voronoi_volume_A3": 14.2, "largest_move_of_the_host_A": 0.06, "guest_Bader_charge_e": 1.07, "guest_Hirshfeld_moment_muB": 0.0}, "PBEsol": {"guest_Hirshfeld_moment_muB": 0.0}, "RPBE": {"guest_Hirshfeld_moment_muB": 0.0}}], "at_the_boundary": [{"form": "in place of Si, on the plane (the roomiest site)", "such_places_per_nm2": 3.51, "r²SCAN": {"site_without_the_guest": {"neighbours": "7 Si at a mean 2.82 Å and 6 W at a mean 2.87 Å", "Voronoi_volume_A3": 15.3}, "guest_to_neighbours_A": {"Si": [2.63, 2.69, 2.69, 2.74, 2.74, 3.14, 3.14], "W": [2.7, 2.7, 2.72, 2.79, 3.18, 3.18]}, "guest_Voronoi_volume_A3": 15.7, "largest_move_of_the_host_A": 0.08, "guest_Bader_charge_e": 1.08, "guest_Hirshfeld_moment_muB": 0.0, "segregation_energy_eV": -3.1}, "PBEsol": {"guest_Hirshfeld_moment_muB": 0.0}, "RPBE": {"guest_Hirshfeld_moment_muB": 0.0}}, {"form": "in place of Si, on the plane (the tightest site)", "such_places_per_nm2": 3.51, "r²SCAN": {"site_without_the_guest": {"neighbours": "5 Si at a mean 2.59 Å and 4 W at a mean 2.48 Å", "Voronoi_volume_A3": 13.2}, "guest_off_that_site_A": 0.47, "guest_to_neighbours_A": {"Si": [2.41, 2.57, 2.57, 2.66, 2.66], "W": [2.51, 2.55, 2.82, 2.82]}, "guest_Voronoi_volume_A3": 14.5, "largest_move_of_the_host_A": 0.37, "guest_Bader_charge_e": 0.76, "guest_Hirshfeld_moment_muB": 0.0, "segregation_energy_eV": -0.92}}], "lowest_form": {"segregation_energy_eV": {"r²SCAN": -3.1, "PBEsol": -2.99, "RPBE": -2.86}, "agreement": "The methods agree on the sign. In r²SCAN, PBEsol and RPBE the boundary binds the guest. They span 0.24 eV, or 8% of the largest."}, "cohesion": {"method": "The cell is parted at the weakest cut that was found for the clean boundary (others may be as weak) by 13 Å of vacuum, with a dipole correction, and relaxed. The change in the work of separation is the guest's energy on the faces less that in its lowest form at the boundary (Rice and Wang's measure), so a positive one strengthens it and a negative one embrittles it. This is ideal brittle parting, with no plasticity, and it matters only as far as the guest gathers there. r²SCAN relaxed 2 of the potential's forms on the faces.", "lab_check": "Too few measurements could be compared to pass or fail our changes to cohesion in conducting compounds. r²SCAN had the right sign for 0 of 2 guests that mechanical tests find to strengthen NiAl's boundaries, or for 2 of 2 with the guest left where the cut finds it. No other compound was checked.", "with_the_guest_in_its_lowest_form_on_or_just_under_either_face": {"form": "in place of Si, 0.7 Å beneath the outermost plane of a face that ends in Si, though open to the vacuum", "r²SCAN": {"site_without_the_guest": {"neighbours": "4 Si at a mean 2.59 Å and 4 W at a mean 2.61 Å"}, "guest_off_that_site_A": 0.73, "guest_to_neighbours_A": {"Si": [2.65, 2.66, 2.7, 2.74, 3.15], "W": [2.71, 2.75, 2.78, 3.27]}, "largest_move_of_the_host_A": 0.19, "guest_Bader_charge_e": 1.01, "guest_Hirshfeld_moment_muB": 0.1, "change_in_work_function_eV": 0.02, "segregation_energy_eV": -2.4}, "PBEsol": {"guest_Hirshfeld_moment_muB": 0.0}, "RPBE": {"guest_Hirshfeld_moment_muB": 0.0}, "change_in_work_of_separation_eV_per_guest": {"r²SCAN": 0.7, "PBEsol": 0.62, "RPBE": 0.59}, "at_this_coverage": {"r²SCAN": {"J_m2": 0.13, "percent_of_the_clean_work": 3.9}}, "agreement": "The methods agree on the sign. In r²SCAN, PBEsol and RPBE it raises the work of separation of the boundary. They span 0.11 eV, or 16% of the largest."}, "with_the_guest_left_where_that_cut_finds_it": {"form": "in place of Si, 0.6 Å beneath the outermost plane of a face that ends in Si, though open to the vacuum", "r²SCAN": {"site_without_the_guest": {"neighbours": "4 Si at a mean 2.55 Å and 4 W at a mean 2.62 Å"}, "guest_to_neighbours_A": {"Si": [2.57, 2.59, 2.62, 2.81], "W": [2.66, 2.68, 2.72, 2.86]}, "largest_move_of_the_host_A": 0.13, "guest_Bader_charge_e": 0.94, "guest_Hirshfeld_moment_muB": 0.09, "change_in_work_function_eV": 0.07, "segregation_energy_eV": -1.77}, "PBEsol": {"guest_Hirshfeld_moment_muB": 0.0}, "RPBE": {"guest_Hirshfeld_moment_muB": 0.0}, "change_in_work_of_separation_eV_per_guest": {"r²SCAN": 1.34, "PBEsol": 1.2, "RPBE": 1.19}, "at_this_coverage": {"r²SCAN": {"J_m2": 0.25, "percent_of_the_clean_work": 7.5}}, "agreement": "The methods agree on the sign. In r²SCAN, PBEsol and RPBE it raises the work of this parting, which isn't the easiest. They span 0.15 eV, or 11% of the largest."}}, "structure": {"about": "The lowest form at the boundary, relaxed in r²SCAN, in Å, from the guest outwards. The boundary is normal to z.", "cell": [[9.336, 3.967, 0.0], [-2.873, 7.935, 0.0], [0.0, 0.0, 25.862]], "atoms": "Ta 0.00 0.00 0.00; Si 2.26 -1.35 0.00; Si 0.30 2.38 -1.22; Si 0.30 2.38 1.22; W -1.94 1.01 -1.59; W -1.94 1.01 1.59; W 2.45 1.19 0.00; Si -1.85 -1.59 -1.25; Si -1.85 -1.59 1.25; W 0.21 -2.78 0.00; Si 0.97 -1.79 2.39; Si 0.97 -1.79 -2.39; W 1.02 0.73 2.93; W 1.02 0.73 -2.93; Si -1.12 -0.65 -3.45; Si -1.12 -0.65 3.45; Si 3.18 -0.40 2.01; Si 3.18 -0.40 -2.01; Si -2.86 2.68 0.00; Si 2.13 3.90 0.00; Si -1.15 1.89 3.88; Si -1.15 1.89 -3.88; Si -1.87 3.58 -2.02; Si -1.88 3.58 2.02; Si 3.14 2.16 2.45; Si 3.14 2.16 -2.45; W -1.13 -3.21 2.98; W -1.13 -3.21 -2.98; Si -4.04 -0.38 -2.02; Si -4.04 -0.38 2.02; Si -2.19 -4.00 0.00; W 3.16 -3.01 1.58; W 3.16 -3.01 -1.58; Si 1.04 3.31 3.44; Si 1.04 3.31 -3.44; W -4.81 1.18 0.00; Si 4.38 2.66 0.00; Si 1.74 -0.92 4.83; Si 1.74 -0.92 -4.83; W -4.00 -2.97 -1.58; W -4.00 -2.97 1.58; Si -4.07 2.17 -2.47; Si -4.07 2.17 2.47; W -3.30 0.49 4.36; W -3.30 0.49 -4.36; Si -3.30 -2.08 -3.88; Si -3.30 -2.08 3.88; Si 5.35 -1.60 1.21; Si 5.35 -1.60 -1.21; W -0.42 0.23 -5.77; W -0.42 0.23 5.77; Si -0.42 -2.35 5.28; Si -0.42 -2.35 -5.28; Si 1.73 1.62 -5.28; Si 1.73 1.62 5.29; W 1.74 -3.48 4.35; W 1.74 -3.48 -4.35; W 3.88 0.49 4.34; W 3.88 0.49 -4.34; Si 3.88 -2.09 3.87; Si 3.88 -2.09 -3.87; W 3.17 4.72 2.97; W 3.17 4.72 -2.97; Si -3.29 3.05 -4.85; Si -3.29 3.05 4.85; Si -3.28 -4.61 -3.43; Si -3.28 -4.61 3.43; Si -0.42 2.80 6.24; Si -0.42 2.80 -6.24; Si -2.57 -1.17 -6.25; Si -2.57 -1.17 6.25; Si 3.89 3.05 4.85; Si 3.89 3.05 -4.85; Si -2.58 1.37 6.71; Si -2.58 1.37 -6.71; W 1.73 4.19 5.77; W 1.73 4.19 -5.77; W -2.58 -3.74 -5.77; W -2.58 -3.74 5.77; W 2.45 -0.04 7.16; W 2.45 -0.04 -7.16; Si 2.45 -2.60 6.70; Si 2.45 -2.60 -6.70; Si -5.46 1.62 -5.28; Si -5.46 1.62 5.28; Si 0.31 -1.43 7.67; Si 0.31 -1.43 -7.67; Si 4.61 -1.17 6.24; Si 4.61 -1.17 -6.24; Si 0.29 1.11 8.10; Si 0.29 1.11 -8.10; W 0.30 -4.00 7.17; W 0.30 -4.00 -7.17; Si 4.60 1.36 6.70; Si 4.60 1.36 -6.70; Si 2.46 2.54 7.67; Si 2.46 2.54 -7.67; W -4.73 -0.03 7.17; W -4.73 -0.03 -7.17; Si -1.86 -2.86 8.10; Si -1.86 -2.86 -8.10; W -1.86 -0.30 -8.59; W -1.86 -0.30 8.59; W 0.30 3.67 -8.59; W 0.30 3.67 8.59; Si -4.72 2.54 7.67; Si -4.72 2.54 -7.67; Si -1.85 2.27 -9.07; Si -1.85 2.27 9.07; Si 3.18 -1.70 9.07; Si 3.18 -1.70 -9.07; Si 2.45 5.08 8.10; Si 2.45 5.08 -8.10; W 1.01 -0.56 9.98; W 1.00 -0.56 -9.98; Si 3.15 0.84 9.51; Si 3.15 0.84 -9.51; Si 0.99 -3.13 9.51; Si 0.99 -3.13 -9.51; Si -4.01 -1.70 9.07; Si -4.01 -1.70 -9.07; W 5.32 -0.30 -8.59; W 5.32 -0.30 8.59; Si -4.04 0.84 9.51; Si -4.04 0.84 -9.51; Si -1.10 -1.97 10.49; Si -1.10 -1.97 -10.49; Si 1.05 2.00 10.49; Si 1.05 2.00 -10.49; W 3.16 3.41 -9.97; W 3.16 3.41 9.98; Si -1.12 0.58 -10.94; Si -1.12 0.58 10.94; W -1.15 -4.53 9.98; W -1.15 -4.53 -9.98; W -1.12 3.18 -11.36; W -1.12 3.18 11.36; W -3.28 -0.79 -11.36; W -3.28 -0.79 11.36; Si 1.03 4.54 -10.94; Si 1.03 4.54 10.94; Si -3.28 -3.39 -10.94; Si -3.28 -3.39 10.94; W 3.90 -0.79 -11.36; W 3.90 -0.79 11.36; Si 1.72 -2.18 -11.72; Si 1.72 -2.18 11.72; Si 6.08 -1.97 10.49; Si 6.08 -1.97 -10.49; Si -3.31 1.79 -11.72; Si -3.31 1.79 11.72; Si 3.87 1.79 -11.72; Si 3.87 1.79 11.72; W -0.34 -0.99 12.93; Si -0.16 1.51 12.93; Si 2.07 0.24 12.93; Si -2.32 -2.46 12.93; W 1.82 2.98 12.93; Si -0.08 -3.73 12.93; Si -5.11 0.24 12.93; Si 4.87 -2.46 12.93; W -2.49 -4.95 12.93"}, "run_times": ["relaxations with the learned potential PET-MAD, which propose the guest's sites, 3 runs (81 to 162 atoms): 41 to 175 s each on 16 vCPUs (AMD EPYC, Intel Xeon).", "r²SCAN relaxation, 12 runs (81 to 162 atoms): 35 to 972 s each on 8 vCPUs (AMD EPYC, AMD EPYC 9755, Intel Xeon).", "r²SCAN single point, with a search for lower electronic states, in the DFT code, 4 runs (81 atoms): 164 to 256 s each on 8 vCPUs (AMD EPYC).", "PBEsol stresses of the perfect crystal, for its lattice, in the DFT code (3 atoms): 22 s on 16 vCPUs (AMD EPYC).", "PBEsol single point, with a search for lower electronic states, in the DFT code, 4 runs (81 atoms): 87 to 122 s each on 8 vCPUs (AMD EPYC, Intel Xeon).", "RPBE stresses of the perfect crystal, for its lattice, in the DFT code (3 atoms): 25 s on 16 vCPUs (AMD EPYC).", "RPBE single point, with a search for lower electronic states, in the DFT code, 4 runs (81 atoms): 107 to 165 s each on 8 vCPUs (AMD EPYC).", "r²SCAN single point, with a search for lower electronic states, in the DFT code, 3 runs (162 to 432 atoms): 28 to 51 s each on one H100.", "r²SCAN single point, with a search for lower electronic states, in the DFT code, 4 runs (162 atoms): 571 to 1,436 s each on 16 vCPUs (AMD EPYC, AMD EPYC 9755, Intel Xeon).", "PBEsol single point, with a search for lower electronic states, in the DFT code, 3 runs (162 atoms): 383 to 529 s each on 16 vCPUs (AMD EPYC, Intel Xeon).", "PBEsol single point, with a search for lower electronic states, in the DFT code, 2 runs (162 atoms): 17 to 22 s each on one H200.", "RPBE single point, with a search for lower electronic states, in the DFT code, 3 runs (162 atoms): 300 to 584 s each on 16 vCPUs (AMD EPYC).", "RPBE single point, with a search for lower electronic states, in the DFT code, 4 runs (162 to 432 atoms): 19 to 31 s each on one H100.", "r²SCAN single point, with a search for lower electronic states, in the DFT code (162 atoms): 35 s on one H200.", "r²SCAN relaxation (432 atoms): 13 s on one H100.", "PBEsol single point, with a search for lower electronic states, in the DFT code, 2 runs (432 atoms): 20 to 29 s each on one H100."]}